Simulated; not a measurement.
{"formula": "SrZrN2", "space_group": "R-3m", "property": "refractive index and optical absorption", "method": {"name": "r²SCAN by independent particles, moved to HSE06's gap, without excitons, local fields, phonons or spin–orbit coupling", "program": "dft", "known_error": "In our tests on 54 crystals with direct gaps over 1.2 eV, it missed the refractive index measured below the gap by 3% on average, while Abbe numbers were about a quarter too high, and absorption near the edge was often only half the measured."}, "notes": ["The onsets share the error of HSE06's gap. In our tests on 150 semiconductors to which it gave 1 to 4 eV, HSE06 missed the measured gap by 0.3 eV on average, and was up to about 1 eV too narrow in ionic ones.", "Coordinates of k are in the reciprocal axes of the conventional cell."], "caution": "Some of these results are doubtful; see the notes after them.", "values": {"refractive_index_at_long_wavelengths": 2.84, "electronic_permittivity": 8.07, "refractive_index_at_589_nm": 3.3, "refractive_index_at_589_nm_by_polarisation": {"across c": 3.35, "along c": 3.19}, "birefringence_at_long_wavelengths": 0.1, "birefringence_at_589_nm": 0.165, "abbe_number": null, "onset_of_direct_absorption_at_1_per_μm_eV": 1.73, "onset_above_band_gap_eV": 0.56, "onset_of_direct_absorption_at_10_per_μm_eV": 1.92, "direct_absorption_at_589_nm_per_μm": 15, "efficiency_of_an_ideal_solar_cell_0.5_μm_thick_by_direct_absorption_percent": 16.9}, "structure": {"cell": {"a": 3.373, "c": 17.751}, "sites": [["Sr", "3a", 0, 0, 0], ["Zr", "3b", 0, 0, 0.5], ["N", "6c", 0, 0, 0.2335]], "relaxed_in": "r²SCAN", "starting_structure": "a calculated one from the Materials Project"}, "ground_state": {"method": "r²SCAN", "program": "dft", "energy_above_hull_meV_per_atom": 0, "magnetic_order": "none"}, "notes_on_the_results": {"notes": ["Every transition is moved up by 0.61 eV, which makes the least direct gap 1.73 eV, as in HSE06. The band gap in HSE06 is 1.17 eV, and without phonons nothing is absorbed between the two.", "The transition across r²SCAN's least direct gap, at the zone-boundary point k = (0, 0.5, 1), is allowed: its Kane energy 2|p|²/m is 1.4 eV, as a mean over polarisations (0.63 across c and 3.0 along c). Another strong transition lies only 0.08 eV higher, and isn't counted.", "The polarisations' onsets lie close together: their spread, from where one reaches 1 per μm to where all do, is 0.02 eV.", "Up to 9 eV, the mean ε₂, smoothed, has a peak of 6.6 at 4.1 eV.", "Light of 589 nm lies above the direct gap, so the index there is the real part of a complex one, which we haven't tested and which can change fast with the wavelength. The mean index doesn't rise from 656 nm to 486, where it is 3.50 and 2.99, so it has no Abbe number.", "Sunlight (AM1.5G) offers 41.4 mA/cm² above the band gap of 1.17 eV, of which a film 500 nm thick on a mirror, with no reflection at its front, absorbs 21.3. With only the radiative loss of a perfect absorber with that gap, a film's efficiency would be 16.9%. That counts only direct absorption. With so indirect a gap a real film also absorbs with a phonon's help, as silicon does, and could be far more efficient.", "The remaining notes are on the crystal's structure and ground state.", "At its size, the gap in r²SCAN is typically 20 to 40% too narrow, by our tests, and can be under half the real one."]}, "run_times": {"this_property": ["HSE06 single point with band energies (4 atoms, 256 k-points, bands at 1 k-point): 13 s on 16 vCPUs (AMD EPYC).", "r²SCAN single point with independent-particle optics, 2 runs (4 atoms, 578 k-points): 4 s (1 k-point for the optics, 17 empty bands) and 5.1 min (24 empty bands) on 4 vCPUs (AMD EPYC).", "Together these used 24 vCPU-minutes."]}}